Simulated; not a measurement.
{"formula": "CuIrF6", "space_group": "P-1", "property": "dielectric response", "method": {"name": "PBEsol+U (U = 7 eV on Cu and 2.5 eV on Ir) perturbation theory, at 0 K, in its magnetic order", "program": "dft", "known_error": "In our tests of PBEsol on magnetic insulators, nearly all with a U, the electronic permittivity was typically 17% above the measured one (17 crystals, whose mean errors ran from 5 to 40%), and the static one typically 15% off, mostly too high, and at worst by about 43% (19, many measured at room temperature), but no tested crystal had a moment on a 4d or 5d metal."}, "notes": ["The indices and the reflectance, at normal incidence, hold well below the gap and above the vibrations, and the polarisability is by Clausius and Mossotti's relation. A single permittivity is a mean over directions, and the single index and the reflectance follow from the mean electronic permittivity. The principal indices are listed lowest first, and the birefringence is their spread.", "Tensors have x along a and y in the plane of a and b, and a Born tensor is that of the atom at its site's listed position, with a row for each direction of the field. An element's sites are numbered in the structure's order.", "The listed frequencies are harmonic, at Γ and transverse, with each degenerate set given once. Stability away from Γ wasn't calculated.", "The values leave out spin–orbit coupling.", "The remaining notes are on the crystal's structure and ground state.", "The magnetic orders were compared without spin–orbit coupling, which is strong on Ir, and can change which is lowest.", "r²SCAN can choose the wrong magnetic order, or give one to a crystal that really has none."], "caution": "Some of these results are doubtful; see the notes after them.", "values": {"static_permittivity": 6.42, "electronic_permittivity": 3.66, "ionic_permittivity": 2.76, "refractive_index": 1.91, "principal_refractive_indices": [1.793, 1.947, 1.991], "birefringence": 0.197, "reflectance_below_the_gap": 0.098, "electronic_polarisability_Å3_per_formula_unit": 11.2, "static_permittivity_tensor": [[6.01, 0.11, 0.61], [0.11, 6.17, -0.71], [0.61, -0.71, 7.07]], "electronic_permittivity_tensor": [[3.81, 0.08, -0.11], [0.08, 3.34, 0.25], [-0.11, 0.25, 3.82]], "born_charges_e": [{"site": "Cu", "mean": 2.65, "tensor": [[2.75, 0.48, -0.12], [-0.38, 2.32, 0.11], [-0.1, 0.16, 2.89]]}, {"site": "Ir", "mean": 3.39, "tensor": [[3.47, -0.36, 0.19], [0.77, 3.34, -0.52], [0.48, -0.48, 3.35]]}, {"site": "F1", "mean": -1.03, "tensor": [[-1.52, -0.27, -0.8], [-0.38, -0.53, -0.2], [-0.94, -0.14, -1.05]]}, {"site": "F2", "mean": -0.97, "tensor": [[-1.03, 0.51, 0.66], [0.47, -0.84, -0.49], [0.63, -0.52, -1.03]]}, {"site": "F3", "mean": -1.02, "tensor": [[-0.56, -0.3, 0.1], [-0.29, -1.45, 0.89], [0.12, 0.82, -1.04]]}], "infrared_active_frequencies_cm-1": [142, 177, 198, 208, 221, 239, 287, 351, 406, 548, 556, 570], "permittivity_that_each_adds": [0.83, 0.49, 0.14, 0.04, 0.09, 0.06, 0.08, 0.06, 0.05, 0.31, 0.32, 0.28], "other_optical_frequencies_cm-1": [123, 139, 205, 238, 243, 293, 523, 561, 624], "highest_polar_longitudinal_frequency_cm-1": 642}, "structure": {"cell": {"a": 4.848, "b": 4.959, "c": 5.358, "alpha": 62.77, "beta": 88.93, "gamma": 61.37}, "sites": [["Cu", "1a", 0, 0, 0], ["Ir", "1f", 0.5, 0, 0.5], ["F", "2i", 0.1099, 0.1411, 0.2586], ["F", "2i", 0.2461, 0.1533, 0.7529], ["F", "2i", 0.4194, 0.4725, 0.2614]], "relaxed_in": "r²SCAN", "starting_structure": "a calculated one, made by putting other elements into a structure from the Materials Project or the Crystallography Open Database and relaxing it with the learned potential PET-OMat"}, "ground_state": {"method": "r²SCAN", "program": "dft", "energy_above_hull_meV_per_atom": 0, "magnetic_order": "ferromagnetic"}, "notes_on_the_results": {"notes": ["In r²SCAN the gap is under 0.3 eV, so the crystal was relaxed again in PBEsol+U, with a U of 7 eV on Cu and 2.5 eV on Ir. These results are for that crystal, and the structure that is given is the one from which it began. The new cell is 2.4% larger, and its gap on the k-mesh is 0.93 eV.", "The least direct gap is only 1.02 eV in PBEsol+U, whose gaps are usually too narrow, so the electronic permittivity and the figures that grow with it may be too large. In our tests r²SCAN's ε∞ was 7% above measurement in GaAs, but 29% in Cu₂O, whose band edge has d states.", "Of the 2.76 that the ions add to the mean permittivity, 0.83 comes from the vibration at 142 cm⁻¹ (kinetic energy 77% Cu, 12% Ir and 11% F), 0.49 from that at 177 cm⁻¹ (52% F and 44% Cu) and 0.32 from that at 556 cm⁻¹ (86% F and 13% Ir). The polar vibrations' mean frequency, weighted by what each adds and taken over inverse squares, is 200 cm⁻¹.", "The lowest optical vibration's kinetic energy is 100% F, and the highest one's 100% F.", "With so narrow a gap the electronic permittivity can be far off.", "The structure's symmetry forbids piezoelectricity.", "The remaining notes are on the crystal's structure and ground state.", "The crystal's relaxation began in space group R-3 with 8 atoms in the primitive cell, and didn't keep that symmetry.", "Without a U, the gap in r²SCAN of a compound with moments on an open d shell can be several times too narrow."]}, "run_times": {"this_property": ["PBEsol+U single point, 5 runs (spin-polarised): from 10 s (32 atoms, 24 k-points) to 56 s (32 atoms, 128 k-points) on 16 vCPUs (AMD EPYC), summing to 2.2 min.", "PBEsol+U search for the lowest filling of the orbitals (32 atoms, 9 k-points, spin-polarised, light settings): 5.4 min on 4 vCPUs (AMD EPYC).", "PBEsol+U relaxation (32 atoms, 48 k-points, spin-polarised, 12 steps): 1.8 min on 16 vCPUs (AMD EPYC).", "PBEsol+U single point with band energies, 2 runs (8 atoms, 432 k-points, spin-polarised): 15 s (bands at 112 k-points) and 20 s (bands at 656 k-points) on 16 vCPUs (AMD EPYC).", "PBEsol+U DFPT Γ-point phonons, permittivity and Born charges with their ground state (8 atoms, 240 k-points, further k-points of its own for the field's response, spin-polarised): 2.0 min on 16 vCPUs (AMD EPYC).", "Together these used 2.1 vCPU-hours."]}}